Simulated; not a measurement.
{"formula": "Rb2CuHgCl6", "space_group": "I4/mmm", "property": "refractive index and optical absorption", "method": {"name": "r²SCAN+rVV10 by independent particles, moved to HSE06's gap, without excitons, local fields, phonons or spin–orbit coupling", "program": "dft", "known_error": "We have no test on magnets, and in our tests on 54 other crystals with direct gaps over 1.2 eV, it missed the refractive index measured below the gap by 3% on average."}, "notes": ["The onsets share the error of HSE06's gap. In our tests on 44 magnetic insulators of 3d metals, HSE06 missed the measured gap, mostly an edge of absorption, by 0.7 eV on average, and was usually too wide.", "The remaining notes are on the crystal's structure and ground state.", "r²SCAN binds monovalent Cu in halides too weakly against divalent Cu and the metal, by 0.3 to 0.5 eV for each Cu atom in our tests against measurement. So it makes the real CuCl, CuBr and CuI unstable, and halides with less Cu too stable.", "Without a U, the gap in r²SCAN+rVV10 of a compound with moments on an open d shell can be several times too narrow.", "r²SCAN+rVV10 can choose the wrong magnetic order, or give one to a crystal that really has none."], "caution": "Some of these results are doubtful; see the notes after them.", "structure": {"cell": {"a": 7.202, "c": 10.282}, "sites": [["Rb", "4d", 0, 0.5, 0.25], ["Cu", "2a", 0, 0, 0], ["Hg", "2b", 0, 0, 0.5], ["Cl", "4e", 0, 0, 0.2676], ["Cl", "8h", 0.2242, 0.2242, 0]], "relaxed_in": "r²SCAN+rVV10", "starting_structure": "a calculated one, made by putting other elements into a structure from the Materials Project or the Crystallography Open Database and relaxing it with the learned potential PET-OMat"}, "values": {"refractive_index_at_long_wavelengths": 1.99, "electronic_permittivity": 3.96, "refractive_index_at_589_nm": 2.36, "refractive_index_at_589_nm_by_polarisation": {"across c": 2.45, "along c": 2.17}, "birefringence_at_long_wavelengths": 0.081, "birefringence_at_589_nm": 0.344, "abbe_number": null, "onset_of_direct_absorption_at_1_per_μm_eV": 2.19, "onset_above_band_gap_eV": 0.05, "onset_of_direct_absorption_at_10_per_μm_eV": 2.28, "direct_absorption_at_589_nm_per_μm": 0, "efficiency_of_an_ideal_solar_cell_0.5_μm_thick_by_direct_absorption_percent": 18.1}, "ground_state": {"method": "r²SCAN+rVV10", "program": "dft", "energy_above_hull_meV_per_atom": 14, "magnetic_order": "antiferromagnetic"}, "notes_on_the_results": {"notes": ["Every transition is moved up by 1.36 eV, which makes the least direct gap 2.19 eV, as in HSE06. The band gap in HSE06 is 2.14 eV, and without phonons nothing is absorbed between the two.", "The transition across r²SCAN+rVV10's least direct gap is weak: its Kane energy 2|p|²/m is 0.22 eV, as a mean over polarisations (0.18 across c and 0.30 along c). No transition at that point up to 3.0 eV higher has a mean Kane energy of 1 eV. But absorption is strong just above that gap, so the transition across the least direct gap doesn't describe the edge.", "The polarisations' onsets lie close together: their spread, from where one reaches 1 per μm to where all do, is 0.05 eV.", "Up to 9 eV, the mean ε₂, smoothed by 0.1 eV, has peaks of 2.7 at 2.4 eV, 2.7 at 3.4 eV, 2.6 at 5.1 eV and 2.9 at 8.4 eV.", "The mean index doesn't rise from 656 nm to 486, where it is 2.19 and 2.15, so it has no Abbe number.", "Sunlight (AM1.5G) offers 11.7 mA/cm² above the band gap of 2.14 eV, of which a film 500 nm thick on a mirror, with no reflection at its front, absorbs 10.7 by direct transitions. With only the radiative loss of a perfect absorber with that gap, a film's efficiency would be 18.1%. That is as uncertain as the absorption near the edge.", "The shift exceeds the gap that it corrects, so the strength of the absorption near the edge is uncertain. Where that absorption is strong, the index is uncertain too, even at long wavelengths. In a magnet one shift for all transitions is crude, and those within an ion's own shell, which colour many such crystals, are missing. If p, d or f levels of Hg form a band edge, spin–orbit coupling mixes them, which can brighten a weak or forbidden transition, though not one that parity forbids.", "The order of its spins splits polarisations that the given structure makes alike, so the spread of the onsets is unsure, and the birefringence may owe something to that order."]}, "run_times": {"this_property": ["HSE06 single point with band energies (20 atoms, 15 k-points, bands at 9 k-points, spin-polarised): 87 s on 16 vCPUs (Intel Xeon).", "r²SCAN+rVV10 single point with independent-particle optics (20 atoms, 108 k-points, 195 bands, k·p interpolation between the k-points, spin-polarised): 2.8 min on 16 vCPUs (Intel Xeon).", "r²SCAN+rVV10 single point with independent-particle optics (20 atoms, 108 k-points, 1 k-point for the optics, 31 empty bands, spin-polarised): 97 s on 16 vCPUs (Intel Xeon).", "Together these used 93 vCPU-minutes."]}}